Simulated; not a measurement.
{"formula": "Y2Zr2O5S2", "space_group": "I4/mmm", "property": "phonon spectrum", "method": {"name": "harmonic phonons by finite displacements in r²SCAN", "program": "Our DFT code for the forces and phonopy 4.13 for the interpolation, with our own scripts for the force constants and sums", "known_error": "In our tests of r²SCAN, 11 of 136 crystals with a measured structure had an imaginary mode, and in 7 crystals whose lowest mode was at 20i to 73i cm⁻¹, VASP's lay within 9 cm⁻¹ of it."}, "notes": ["The force constants are from frozen waves at 4 distinct wavevectors, on a superlattice that is at least 7 Å across.", "The LO–TO splitting is from Born charges and ε∞ found by perturbation theory in our DFT code with r²SCAN.", "The optical frequencies at Γ are without the shift of the longitudinal modes.", "The zone's boundary is listed only where a wave doubles the cell.", "The dispersion's lines are in the reciprocal axes of the conventional cell, and run from Γ up to the wave that doubles the primitive cell. A point with * is interpolated, which is least sure for the lowest branches, and can make a real mode imaginary. At ζ = 0 the longitudinal modes have their shift for that direction. On a superlattice under 10 Å across, a low mode with * can be off by half or more, as one was in our test of HfVGe.", "A negative frequency is an imaginary one.", "Wavevectors q are in the reciprocal axes of the conventional cell.", "The remaining notes are on the crystal's structure and ground state.", "The gap in r²SCAN is typically 20 to 30% too narrow, by our tests."], "caution": "Some of these results are doubtful; see the notes after them.", "structure": {"cell": {"a": 3.922, "c": 23.821}, "sites": [["Y", "4e", 0, 0, 0.3272], ["Zr", "4e", 0, 0, 0.0824], ["O", "2a", 0, 0, 0], ["O", "8g", 0, 0.5, 0.1083], ["S", "4e", 0, 0, 0.2077]], "relaxed_in": "r²SCAN", "starting_structure": "a calculated one from the Alexandria database"}, "values": {"has_imaginary_modes": true, "most_imaginary_frequency_cm-1": -57, "most_imaginary_at": "q = (1/2, 1/2, 0)", "highest_frequency_cm-1": 941, "optical_frequencies_at_gamma_cm-1": [61, 61, 127, 127, 139, 139, 161, 173, 173, 178, 189, 189, 232, 232, 251, 251, 254, 254, 256, 282, 303, 308, 311, 440, 533, 588, 588, 588, 588, 834], "highest_longitudinal_frequency_at_gamma_cm-1": 941, "frequencies_at_zone_boundary_cm-1": {"q = (1/2, 1/2, 0)": [-57, -56, 128, 128, 129, 136, 137, 140, 141, 144, 147, 179, 198, 233, 247, 252, 268, 280, 287, 310, 313, 314, 360, 360, 360, 360, 452, 453, 559, 562, 657, 809, 848], "q = (0, 0, 1)": [28, 28, 51, 51, 86, 103, 132, 132, 136, 136, 172, 172, 189, 189, 200, 232, 232, 251, 251, 254, 254, 285, 299, 308, 312, 333, 507, 532, 588, 588, 588, 588, 941], "q = (1/2, 0, 1/2)": [106, 112, 113, 119, 124, 125, 136, 140, 178, 181, 194, 197, 208, 209, 209, 240, 258, 264, 280, 287, 314, 314, 335, 353, 383, 407, 412, 413, 572, 572, 638, 752, 829]}, "dispersion_cm-1": {"(ζ, 0, 0)": {"ζ = 0": [0, 0, 0, 61, 61, 127, 128, 139, 139, 161, 173, 173, 178, 189, 209, 232, 232, 251, 251, 254, 256, 282, 303, 308, 311, 368, 440, 533, 588, 588, 588, 703, 834], "ζ = 1/12*": [-19, 29, 54, 68, 78, 125, 128, 140, 149, 164, 174, 179, 179, 189, 210, 230, 231, 247, 255, 258, 272, 281, 302, 310, 312, 370, 438, 523, 587, 587, 591, 707, 833], "ζ = 1/2*": [108, 109, 113, 120, 124, 125, 136, 141, 178, 182, 191, 197, 209, 209, 210, 243, 251, 268, 279, 287, 314, 314, 335, 353, 383, 407, 411, 414, 572, 572, 638, 752, 829], "ζ = 1": [28, 28, 51, 51, 86, 103, 132, 132, 136, 136, 172, 172, 189, 189, 200, 232, 232, 251, 251, 254, 254, 285, 299, 308, 312, 333, 507, 532, 588, 588, 588, 588, 941]}, "(ζ, ζ, 0)": {"ζ = 0": [0, 0, 0, 61, 61, 127, 128, 139, 139, 161, 173, 173, 178, 189, 209, 232, 232, 251, 251, 254, 256, 282, 303, 308, 311, 368, 440, 533, 588, 588, 588, 703, 834], "ζ = 1/4*": [70, 108, 111, 125, 126, 139, 150, 169, 170, 173, 179, 195, 210, 216, 227, 229, 253, 254, 258, 266, 278, 294, 327, 330, 381, 414, 414, 435, 571, 575, 632, 757, 833], "ζ = 1/2": [-57, -56, 128, 128, 129, 136, 137, 140, 141, 144, 147, 179, 198, 233, 247, 252, 268, 280, 287, 310, 313, 314, 360, 360, 360, 360, 452, 453, 559, 562, 657, 809, 848]}, "(0, 0, ζ)": {"ζ = 0": [0, 0, 0, 61, 61, 127, 127, 139, 139, 161, 173, 173, 179, 189, 189, 232, 232, 251, 251, 254, 254, 282, 303, 308, 311, 333, 507, 533, 588, 588, 588, 588, 941], "ζ = 1/2*": [18, 18, 48, 57, 57, 129, 129, 136, 138, 138, 173, 173, 189, 189, 193, 232, 232, 251, 251, 254, 254, 283, 301, 308, 311, 333, 507, 532, 588, 588, 588, 588, 941], "ζ = 1": [28, 28, 51, 51, 86, 103, 132, 132, 136, 136, 172, 172, 189, 189, 200, 232, 232, 251, 251, 254, 254, 285, 299, 308, 312, 333, 507, 532, 588, 588, 588, 588, 941]}}, "density_of_states": {"bin_width_cm-1": 50, "percent_of_modes": [1, 4, 18, 15, 13, 14, 7, 6, 6, 1, 0, 6, 2, 1, 1, 2, 3, 0, 0], "percent_imaginary": 0.2}, "mean_frequency_cm-1": null, "zero_point_energy_meV_per_atom": null, "vibrational_entropy_J_per_K_mol_atoms": null, "isochoric_heat_capacity_J_per_K_mol_atoms": null}, "ground_state": {"method": "r²SCAN", "program": "our DFT code", "energy_above_hull_meV_per_atom": 36, "magnetic_order": "none"}, "notes_on_the_results": {"notes": ["There are imaginary modes at 1 of the 4 wavevectors that were calculated. The lowest calculated mode is 57i cm⁻¹ at q = (1/2, 1/2, 0). It has 100% of its kinetic energy on O, and moves the atoms mostly perpendicular to c. O moves furthest. So the crystal would distort at 0 K, unless zero-point motion prevents it. Heat can make such a structure stable, which harmonic phonons can't show.", "The sums over the modes don't count as values, since they need every mode to be real. With every imaginary mode, which is 0.2% of all, taken as a real one of the same size, the sums over the zone give a mean frequency of 298 cm⁻¹, a zero-point energy of 55.4 meV per atom, and at 298 K an entropy of 23.2 and a heat capacity of 20.5 J/(K·mol of atoms). The lowest gap in the spectrum runs from 533 to 559 cm⁻¹."]}, "run_times": {"this_property": ["Our DFT code, r²SCAN single point (11 atoms, 200 k-points): 12 s on 4 vCPUs (AMD EPYC).", "Our DFT code, r²SCAN single point, 33 runs: from 10 s (11 atoms, 200 k-points) to 28 s (22 atoms, 100 k-points) on 16 vCPUs (AMD EPYC), summing to 11 min.", "Our DFT code, r²SCAN DFPT permittivity and Born charges with their ground state (11 atoms, 100 k-points, further k-points of its own for the field's response): 10 s on 16 vCPUs (AMD EPYC).", "phonopy, phonon spectrum and thermal properties from given force constants (11 atoms): 3 s on 4 vCPUs (AMD EPYC).", "phonopy, phonon density of states from given force constants (11 atoms): 2 s on 4 vCPUs (AMD EPYC).", "phonopy, phonon dispersion from given force constants (11 atoms): 1 s on 4 vCPUs (AMD EPYC).", "Together these used 3.0 vCPU-hours."]}}